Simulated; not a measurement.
{"formula": "NaCrHfS4", "space_group": "P2/m", "property": "magnetic ground state among collinear orders", "method": {"name": "r²SCAN", "program": "dft", "known_error": "On insulators without a U in our tests, it told rightly whether a magnet has a net moment or is an antiferromagnet in 124 of 135, missed measured ordered moments by 0.4 μB on average, and gave an order to 9 of 22 that really have none. Its competing phases and elements may have used any of our builds. Put on one zero, their energies agreed within 0.13 meV per atom in nine of ten, but about one magnetic run in fifty ended in another state."}, "notes": ["The moments are spins alone, and a site's is that within a sphere whose radius is about 0.4 of its atom's shortest bond.", "A label such as S2 counts that element's sites, in the structure's order.", "The values with spin–orbit coupling rest on a further run, with no atom moved and the spins started along c. All the others leave it out."], "caution": "Some of these results are doubtful; see the notes after them.", "structure": {"cell": {"a": 6.137, "b": 3.608, "c": 6.851, "beta": 91.13}, "sites": [["Na", "1a", 0, 0, 0], ["Cr", "1c", 0, 0, 0.5], ["Hf", "1h", 0.5, 0.5, 0.5], ["S", "2m", 0.3298, 0, 0.707], ["S", "2n", 0.1486, 0.5, 0.2997]], "relaxed_in": "r²SCAN", "starting_structure": "a calculated one, made by putting other elements into a structure from the Materials Project or the Crystallography Open Database and relaxing it with the learned potential PET-OMat"}, "values": {"magnetic_order": "antiferromagnetic", "kind_of_order_is_decided_in_this_method": true, "net_moment_μB_per_formula_unit": 0.0, "site_moments_μB": {"Cr": [2.77, -2.77], "S2": [0.04, -0.04]}, "with_spin_orbit": {"sizes_of_spin_moments_μB": {"Cr": 2.77}}, "without_it_on_the_same_k_points": {"sizes_of_spin_moments_μB": {"Cr": 2.77}}, "list_of_orders": [{"order": "the ground state's order (spins opposed in none of the Cr–Cr pairs at 3.61 Å, all at 6.14 Å and all at 6.85 Å)", "energy_meV_per_magnetic_atom": -9.3}, {"order": "spins opposed in none of the Cr–Cr pairs at 3.61 Å, all at 6.14 Å and half at 6.85 Å", "energy_meV_per_magnetic_atom": -9.0}, {"order": "spins opposed in none of the Cr–Cr pairs at 3.61 Å, all at 6.14 Å and none at 6.85 Å", "energy_meV_per_magnetic_atom": -8.9}, {"order": "spins opposed in none of the Cr–Cr pairs at 3.61 Å, none at 6.14 Å and all at 6.85 Å", "energy_meV_per_magnetic_atom": -0.4}, {"order": "parallel spins", "energy_meV_per_magnetic_atom": 0}, {"order": "spins opposed in all of the Cr–Cr pairs at 3.61 Å, none at 6.14 Å and all at 6.85 Å", "energy_meV_per_magnetic_atom": 12.0}]}, "ground_state": {"method": "r²SCAN", "program": "dft", "energy_above_hull_meV_per_atom": 0}, "notes_on_the_results": {"notes": ["By their coarse meshes of k-points, the list's energies can be several meV off.", "Spins are parallel out to 3.61 Å, and opposed in all of the Cr–Cr pairs at 6.14 Å and in all at 6.85 Å. The spins form alternating (1 0 −1) layers, 4.6 Å apart.", "This is the lowest state found from 11 collinear starts. The list's distances and energies, per Cr, are from rougher runs with fewer k-points, on the structure relaxed from parallel spins. With the full k-points, and relaxed only where that promised a gain, this state lies 9.2 meV per Cr below parallel spins. Relaxing this order promised next to no gain, so its structure is the one to which the parallel start relaxed. The list leaves out further states, from +3.0 up.", "Without a U, the gap in r²SCAN of a compound with moments on an open d shell can be several times too narrow."]}}